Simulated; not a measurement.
{"formula": "C12H15NO4", "space_group": "P-1", "property": "spin–orbit splittings at the band edges", "method": {"name": "r²SCAN with spin–orbit coupling", "program": "dft", "known_error": "In our tests on 11 semiconductors with no atom heavier than tellurium, r²SCAN's split-off energies were typically 5% under the measured ones (in Carrier and Wei, arXiv:cond-mat/0403409), while its gaps are usually too narrow, and its spin splittings have had only one test against measurement (Sakano et al., arXiv:1205.3005)."}, "notes": ["The bands, and so the gap, were made self-consistent with spin–orbit coupling, with no atom moved.", "The crystal has an inversion, which with time reversal keeps every level twofold, so no band's spins are split.", "Coordinates of k are in the reciprocal axes of the conventional cell."], "caution": "The crystal's structure or ground state is in some doubt; see the notes after the results.", "values": {"r²SCAN_gap_without_the_coupling_eV": 1.61, "r²SCAN_gap_with_the_coupling_eV": 1.61, "valence_top_at": "Γ", "conduction_bottom_at": "zone-boundary point k = (0.5, −0.5, 0)", "valence_spin_splitting_meV": 0, "valence_spin_splitting_coefficient_α_eV_Å": 0, "conduction_spin_splitting_meV": 0, "conduction_spin_splitting_coefficient_α_eV_Å": 0}, "structure": {"cell": {"a": 6.493, "b": 9.259, "c": 9.523, "alpha": 107.45, "beta": 91.68, "gamma": 96.9}, "sites": [["C", "2i", 0.0162, 0.0238, 0.2883], ["C", "2i", 0.2197, 0.0094, 0.7167], ["C", "2i", 0.2468, 0.451, 0.0343], ["C", "2i", 0.2538, 0.3012, 0.9366], ["C", "2i", 0.2572, 0.5795, 0.9816], ["C", "2i", 0.2567, 0.1619, 0.9865], ["C", "2i", 0.2635, 0.2858, 0.7873], ["C", "2i", 0.2668, 0.5563, 0.8308], ["C", "2i", 0.2675, 0.4126, 0.7328], ["C", "2i", 0.269, 0.389, 0.5713], ["C", "2i", 0.3083, 0.8893, 0.5971], ["C", "2i", 0.3228, 0.0283, 0.8675], ["H", "2i", 0.0613, 0.13, 0.2629], ["H", "2i", 0.081, 0.9324, 0.2084], ["H", "2i", 0.0835, 0.037, 0.3985], ["H", "2i", 0.1025, 0.1307, 0.0206], ["H", "2i", 0.1257, 0.3185, 0.5151], ["H", "2i", 0.2538, 0.7139, 0.1704], ["H", "2i", 0.2433, 0.8822, 0.4879], ["H", "2i", 0.2692, 0.6547, 0.7915], ["H", "2i", 0.2692, 0.7771, 0.6122], ["H", "2i", 0.2809, 0.4968, 0.5463], ["H", "2i", 0.2839, 0.9233, 0.897], ["H", "2i", 0.3608, 0.1889, 0.0857], ["H", "2i", 0.3967, 0.3275, 0.5246], ["H", "2i", 0.4772, 0.9153, 0.6001], ["H", "2i", 0.4912, 0.0457, 0.8606], ["O", "2i", 0.1822, 0.3678, 0.2357], ["O", "2i", 0.243, 0.6109, 0.2734], ["O", "2i", 0.2529, 0.7221, 0.068], ["O", "2i", 0.2741, 0.1512, 0.6811], ["N", "2i", 0.2236, 0.4757, 0.1872]], "relaxed_in": "r²SCAN+rVV10", "starting_structure": "a measured one from the Crystallography Open Database"}, "ground_state": {"method": "r²SCAN+rVV10", "program": "dft", "energy_above_hull_meV_per_atom": 257, "magnetic_order": "none"}, "notes_on_the_results": {"notes": ["Without the coupling, neither edge is a threefold level that lies clear of the other bands, so no split-off energy is given.", "The remaining notes are on the crystal's structure and ground state.", "Its volume ends 6% smaller than in the measured structure from which it began. The calculation leaves out thermal and zero-point expansion.", "In our tests on crystals of molecules, so narrow a gap in r²SCAN+rVV10 was typically 25 to 40% narrower than HSE06's, which may itself be too narrow."]}, "run_times": {"this_property": ["r²SCAN single point, 2 runs (64 atoms): 9 s (72 k-points) and 11 s (24 k-points) on 16 vCPUs.", "r²SCAN single point with band energies, 2 runs (64 atoms, 24 k-points): 12 s (bands at 29 k-points) and 17 s (bands at 84 k-points) on 16 vCPUs (AMD EPYC).", "r²SCAN+SOC single point with band energies (64 atoms, 24 k-points, with a search for the band edges over many further k-points): 39 s on 16 vCPUs (Intel Xeon).", "Together these used 23 vCPU-minutes."]}}